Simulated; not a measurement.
{"formula": "Y8CuIn3", "space_group": "P6_3mc", "property": "relaxed structure and formation energy", "method": {"name": "r²SCAN", "program": "dft", "known_error": "On alloys and other crystals with few anions or none in our tests, it missed measured formation enthalpies by 0.05 eV per atom and volumes by 1.5% on average. Its competing phases and elements may have used any of our builds. Put on one zero, their energies agreed within 0.13 meV per atom in nine of ten, but about one magnetic run in fifty ended in another state."}, "notes": ["A learned potential took the relaxation's first steps, and DFT finished it. No distortion of lower symmetry was looked for, except any that an order of spins or orbitals brings, so the crystal may be unstable against one.", "The hull is built from a list of measured and predicted phases of these elements, in the same method. Most of those were relaxed by a learned potential and then loosely by DFT, which in a few left the potential's cell as it was.", "In our tests the cohesive energies of 22 transition metals missed by 0.4 eV per atom on average, and a compound carries its elements' errors in proportion.", "The states at the Fermi level are averaged over about 0.1 eV.", "A label such as Y1 counts that element's sites, in the structure's order.", "The formation energy is relative to hcp Y (ferromagnetic in r²SCAN, unlike the real metal; the moments lower that metal by about 40 meV per Y atom), fcc Cu and tetragonal In.", "Our list of phases has no other structure of this formula, so none was compared.", "r²SCAN can give a metal moments that are too large, or that the real one lacks, and can choose the wrong order."], "caution": "Some of these results are doubtful; see the notes after them.", "values": {"formation_energy_eV_per_atom": -0.416, "energy_above_hull_meV_per_atom": 0, "cohesive_energy_eV_per_atom": 4.09, "band_gap_eV": 0.0, "states_at_fermi_level_per_eV_per_atom": 0.76, "unenhanced_sommerfeld_coefficient_mJ_per_K2_per_mol_of_atoms": 1.79, "density_g_per_cm3": 5.59, "volume_Å3_per_atom": 27.72, "magnetic_order": "antiferromagnetic", "kind_of_order_is_decided_in_this_method": false, "net_moment_μB_per_formula_unit": 0.0, "dimensions_of_bonding": 3, "is_polar": true, "nearest_neighbours_Å": {"Y–Cu": 2.74, "Y–In": 3.11, "Y–Y": 3.38}, "neighbours": {"Y1": "8 Y (2 at 3.44, 3 at 3.56 and 3 at 3.68 Å) and 6 In (3 at 3.45 and 3 at 3.50 Å)", "Y2": "1 Cu at 2.74 Å, 3 In at 3.22 Å and 9 Y (3 at 3.60, 3 at 3.67 and 3 at 3.74 Å)", "Y3": "1 Cu at 2.94 Å, 4 In (2 at 3.11, 1 at 3.28 and 1 at 3.62 Å) and 7 Y at 3.38 to 3.74 Å [distorted anticuboctahedron]", "Y4": "1 Cu at 2.99 Å, 4 In (2 at 3.28 and 2 at 3.81 Å) and 8 Y at 3.38 to 3.67 Å", "Cu": "7 Y (1 at 2.74, 3 at 2.94 and 3 at 2.99 Å)", "In": "11 Y at 3.11 to 3.81 Å"}, "lowest_mixture_of_other_formulas": [{"formula": "Y14Cu3In3", "space_group": "P4_2/nmc", "share_of_atoms": 0.556, "formation_energy_eV_per_atom": -0.303, "structure_is_by_analogy": true}, {"formula": "Y3In2", "space_group": "I4/mcm", "share_of_atoms": 0.278, "formation_energy_eV_per_atom": -0.592, "structure_is_by_analogy": true}, {"formula": "Y2In", "space_group": "P6_3/mmc", "share_of_atoms": 0.167, "formation_energy_eV_per_atom": -0.495, "structure_is_from": "the Materials Project"}], "energy_above_that_mixture_meV_per_atom": 0}, "structure": {"cell": {"a": 10.561, "c": 6.887}, "sites": [["Y", "2a", 0, 0, 0], ["Y", "2b", "1/3", "2/3", 0.1095], ["Y", "6c", 0.174, 0.826, 0.7682], ["Y", "6c", 0.4719, 0.5281, 0.4811], ["Cu", "2b", "1/3", "2/3", 0.7109], ["In", "6c", 0.165, 0.835, 0.2437]], "relaxed_in": "r²SCAN", "before_relaxation": {"source": "a guess, made by putting other elements into another crystal's structure, and relaxing or resizing it with learned potentials", "space_group": "P6_3mc", "cell": {"a": 10.536, "c": 6.87}, "sites": [["Y", "2a", 0, 0, 0], ["Y", "2b", "1/3", "2/3", 0.1093], ["Y", "6c", 0.1744, 0.8256, 0.7695], ["Y", "6c", 0.4715, 0.5285, 0.481], ["Cu", "2b", "1/3", "2/3", 0.7082], ["In", "6c", 0.1648, 0.8352, 0.2444]]}}, "notes_on_the_results": {"notes": ["The relaxed crystal is itself among the listed phases, one built by analogy with a form of Y₈CoIn₃.", "The magnetic order is undecided, since the lowest states are too close to rank with confidence."]}, "run_times": {"relaxation_and_ground_state": ["The learned potential PET-MAD, first guess at the structure, which DFT may not use (24 atoms): 9 s on 4 vCPUs (AMD EPYC).", "r²SCAN single point, 2 runs (24 atoms): 49 s (80 k-points, light settings) and 2.9 min (36 k-points, spin-polarised) on 4 vCPUs (Intel Xeon).", "r²SCAN single point, 11 runs (spin-polarised): from 41 s (24 atoms, 80 k-points, light settings) to 5.0 min (48 atoms, 126 k-points) on 16 vCPUs, summing to 26 min.", "r²SCAN relaxation (24 atoms, 96 k-points, spin-polarised, 4 steps): 91 s on 16 vCPUs (Intel Xeon).", "r²SCAN single point with band energies (48 atoms, 126 k-points, bands at 67 k-points, spin-polarised): 5.7 min on 16 vCPUs (AMD EPYC).", "Together these used 9.0 vCPU-hours."]}}